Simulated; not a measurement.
{"material": "amorphous Zr₀.₆Si₀.₄O₁.₄₅N₀.₃₆ on 4H-SiC", "family": "amorphous insulators on GaN and silicon carbide", "design": {"channel": "4H-SiC", "host": "Zr", "guest": "Si", "share": 0.4, "nitrogen": 0.2}, "what": "one periodic stack of amorphous Zr₀.₆Si₀.₄O₁.₄₅N₀.₃₆ and 4H-SiC(0001), with two interfaces", "formula": "Zr21C120H24N14O61Si134", "method": "Quenched from the melt with the learned potential PET-MAD, and partly relaxed in r²SCAN with the channel's inner planes held. The barriers use this stack's line-up, HSE06 edges for the channel, and dielectric-dependent PBE0 edges for the vibrating glass. The channel is two mirrored halves, whose backs are capped with hydrogen and face each other across a gap.", "check_against_measurements": {"summary": "Barriers for holes were compared with 18 photoemission values from three groups, mostly of simple oxides on GaN. A change of insulator within one group's values was 0.63 eV off, against 1.03 eV for predicting no change, but among the metal oxides alone it was hardly better than predicting no change. Barriers for electrons failed the same check (1.6 eV off, no better than no change), and oxynitrides, the interface's own dipole and the other properties are unchecked.", "properties": {"barrier for holes": {"bar": "missed, with an error in a change of 0.63 eV, where 0.5 was allowed and predicting no change gives 1.03", "least_change_taken_as_resolved": "0.65 eV"}}, "failed": {"barrier for electrons": "an error in a change of 1.63 eV, against a bar of 0.50 and 1.60 for predicting no change"}}, "known_limit": "Against 12 measured cases on GaN and SiC, ten of this method's conduction edges were within about 0.8 eV, as often high as low. MgO's was about 3 eV too low, and that of an oxide of Al and Ti 1.5 eV too high. So a change in the barrier for electrons between insulators was no better than predicting none.", "caveats": ["By our own rule, a cell is partly crystallised if its cations' strongest Bragg peak is over half a perfect crystal's. Glassy ones have 0.15 to 0.4 of it, and some lie between.", "The hybrid's gaps of these glasses can miss those of real films by about 2 eV either way. Silica's is 9.9 eV against a measured 8.9 (Afanas'ev and Stesmans, 2000), and MgO's barriers on GaN are 2.3 eV for holes and 0.1 for electrons, against a measured 1.2 and 2.8 (Supardan and colleagues, 2019)."], "quench_ps": 13.8, "partly_crystallised": false, "strongest_bragg_peak_of_the_cations": 0.261, "barriers_ev": {"electrons": 1.415, "holes": 0.854}, "r2scan_gap_at_one_k_point_ev": 2.664, "largest_force_left_ev_angstrom": 0.09, "structure_from_learned_potential": {"lattice_angstrom": [[9.228, 5.328, 0.0], [-9.228, 5.328, 0.0], [0.0, 0.0, 44.93]], "sites_fractional": [["Si", 0.0037, 0.5057, 0.6105], ["Si", 0.1681, 0.8391, 0.6084], ["Si", 0.0005, 0.0089, 0.6128], ["Si", 0.1689, 0.3427, 0.6106], ["Si", 0.3352, 0.672, 0.6087], ["Si", 0.3331, 0.1721, 0.6093], ["Si", 0.5016, 0.5037, 0.6081], ["Si", 0.6667, 0.8349, 0.611], ["Si", 0.499, 0.0033, 0.6077], ["Si", 0.6703, 0.3399, 0.6086], ["Si", 0.835, 0.6713, 0.61], ["Si", 0.8284, 0.1647, 0.6121], ["C", 0.1669, 0.6701, 0.5952], ["C", 0.3338, 0.0053, 0.5949], ["C", 0.1655, 0.1734, 0.5969], ["C", 0.3333, 0.5044, 0.5954], ["C", 0.5019, 0.837, 0.5957], ["C", 0.5015, 0.3364, 0.5954], ["C", 0.6688, 0.671, 0.5956], ["C", 0.8328, 0.0023, 0.5972], ["C", 0.6671, 0.1694, 0.596], ["C", 0.8384, 0.506, 0.5959], ["C", 0.0014, 0.8415, 0.5973], ["C", 0.9977, 0.3348, 0.5979], ["Si", 0.1662, 0.6668, 0.5535], ["Si", 0.3333, 0.001, 0.5533], ["Si", 0.1658, 0.1678, 0.5543], ["Si", 0.3329, 0.5004, 0.5536], ["Si", 0.5005, 0.8336, 0.5536], ["Si", 0.5002, 0.3336, 0.5536], ["Si", 0.6674, 0.6678, 0.5538], ["Si", 0.8334, 0.0003, 0.5547], ["Si", 0.667, 0.1668, 0.5538], ["Si", 0.8348, 0.5013, 0.5538], ["Si", 1.0, 0.8353, 0.5544], ["Si", 0.9992, 0.3332, 0.5546], ["C", 0.1667, 0.5, 0.54], ["C", 0.3333, 0.8333, 0.54], ["C", 0.1667, 1.0, 0.54], ["C", 0.3333, 0.3333, 0.54], ["C", 0.5, 0.6667, 0.54], ["C", 0.5, 0.1667, 0.54], ["C", 0.6667, 0.5, 0.54], ["C", 0.8333, 0.8333, 0.54], ["C", 0.6667, 1.0, 0.54], ["C", 0.8333, 0.3333, 0.54], ["C", 0.0, 0.6667, 0.54], ["C", 0.0, 0.1667, 0.54], ["Si", 0.1667, 0.5, 0.4979], ["Si", 0.3333, 0.8333, 0.4979], ["Si", 0.1667, 1.0, 0.4979], ["Si", 0.3333, 0.3333, 0.4979], ["Si", 0.5, 0.6667, 0.4979], ["Si", 0.5, 0.1667, 0.4979], ["Si", 0.6667, 0.5, 0.4979], ["Si", 0.8333, 0.8333, 0.4979], ["Si", 0.6667, 1.0, 0.4979], ["Si", 0.8333, 0.3333, 0.4979], ["Si", 0.0, 0.6667, 0.4979], ["Si", 0.0, 0.1667, 0.4979], ["C", 0.1667, 0.6667, 0.4838], ["C", 0.3333, 0.0, 0.4838], ["C", 0.1667, 0.1667, 0.4838], ["C", 0.3333, 0.5, 0.4838], ["C", 0.5, 0.8333, 0.4838], ["C", 0.5, 0.3333, 0.4838], ["C", 0.6667, 0.6667, 0.4838], ["C", 0.8333, 0.0, 0.4838], ["C", 0.6667, 0.1667, 0.4838], ["C", 0.8333, 0.5, 0.4838], ["C", 0.0, 0.8333, 0.4838], ["C", 0.0, 0.3333, 0.4838], ["Si", 0.1667, 0.6667, 0.4418], ["Si", 0.3333, 0.0, 0.4418], ["Si", 0.1667, 0.1667, 0.4418], ["Si", 0.3333, 0.5, 0.4418], ["Si", 0.5, 0.8333, 0.4418], ["Si", 0.5, 0.3333, 0.4418], ["Si", 0.6667, 0.6667, 0.4418], ["Si", 0.8333, 0.0, 0.4418], ["Si", 0.6667, 0.1667, 0.4418], ["Si", 0.8333, 0.5, 0.4418], ["Si", 0.0, 0.8333, 0.4418], ["Si", 0.0, 0.3333, 0.4418], ["C", 1.0, 0.5, 0.4279], ["C", 0.1667, 0.8333, 0.4279], ["C", 0.0, 0.0, 0.4279], ["C", 0.1667, 0.3333, 0.4279], ["C", 0.3333, 0.6667, 0.4279], ["C", 0.3333, 0.1667, 0.4279], ["C", 0.5, 0.5, 0.4279], ["C", 0.6667, 0.8333, 0.4279], ["C", 0.5, 1.0, 0.4279], ["C", 0.6667, 0.3333, 0.4279], ["C", 0.8333, 0.6667, 0.4279], ["C", 0.8333, 0.1667, 0.4279], ["Si", 1.0, 0.5, 0.3858], ["Si", 0.1667, 0.8333, 0.3858], ["Si", 0.0, 0.0, 0.3858], ["Si", 0.1667, 0.3333, 0.3858], ["Si", 0.3333, 0.6667, 0.3858], ["Si", 0.3333, 0.1667, 0.3858], ["Si", 0.5, 0.5, 0.3858], ["Si", 0.6667, 0.8333, 0.3858], ["Si", 0.5, 1.0, 0.3858], ["Si", 0.6667, 0.3333, 0.3858], ["Si", 0.8333, 0.6667, 0.3858], ["Si", 0.8333, 0.1667, 0.3858], ["C", 0.1667, 0.6667, 0.3717], ["C", 0.3333, 0.0, 0.3717], ["C", 0.1667, 0.1667, 0.3717], ["C", 0.3333, 0.5, 0.3717], ["C", 0.5, 0.8333, 0.3717], ["C", 0.5, 0.3333, 0.3717], ["C", 0.6667, 0.6667, 0.3717], ["C", 0.8333, 0.0, 0.3717], ["C", 0.6667, 0.1667, 0.3717], ["C", 0.8333, 0.5, 0.3717], ["C", 0.0, 0.8333, 0.3717], ["C", 0.0, 0.3333, 0.3717], ["H", 0.1667, 0.6667, 0.3479], ["H", 0.3333, 0.0, 0.3479], ["H", 0.1667, 0.1667, 0.3479], ["H", 0.3333, 0.5, 0.3479], ["H", 0.5, 0.8333, 0.3479], ["H", 0.5, 0.3333, 0.3479], ["H", 0.6667, 0.6667, 0.3479], ["H", 0.8333, 0.0, 0.3479], ["H", 0.6667, 0.1667, 0.3479], ["H", 0.8333, 0.5, 0.3479], ["H", 0.0, 0.8333, 0.3479], ["H", 0.0, 0.3333, 0.3479], ["Si", 0.9944, 0.5041, 0.9992], ["Si", 0.1714, 0.842, 0.9985], ["Si", 1.0, 0.0089, 0.9984], ["Si", 0.1673, 0.3381, 0.0023], ["Si", 0.3335, 0.6715, 0.0002], ["Si", 0.3305, 0.1687, 0.0012], ["Si", 0.4972, 0.507, 0.9999], ["Si", 0.6717, 0.8389, 0.9981], ["Si", 0.5009, 0.0063, 0.0011], ["Si", 0.667, 0.3383, 0.0006], ["Si", 0.8301, 0.6687, 0.0021], ["Si", 0.8322, 0.1705, 0.9998], ["C", 0.1651, 0.6713, 0.0122], ["C", 0.3334, 0.0041, 0.0151], ["C", 0.1657, 0.1692, 0.0147], ["C", 0.3343, 0.5065, 0.0153], ["C", 0.5021, 0.8381, 0.0127], ["C", 0.4983, 0.3384, 0.0126], ["C", 0.6643, 0.67, 0.014], ["C", 0.8341, 0.0045, 0.0138], ["C", 0.6666, 0.1718, 0.0141], ["C", 0.8318, 0.5033, 0.0155], ["C", 0.001, 0.8389, 0.0117], ["C", 0.9985, 0.3387, 0.0135], ["Si", 0.1662, 0.6675, 0.0555], ["Si", 0.333, 0.0003, 0.0565], ["Si", 0.166, 0.1664, 0.0564], ["Si", 0.334, 0.5014, 0.0567], ["Si", 0.5008, 0.8341, 0.0556], ["Si", 0.4997, 0.3345, 0.0558], ["Si", 0.6657, 0.6671, 0.0561], ["Si", 0.8336, 0.0007, 0.0557], ["Si", 0.6668, 0.1675, 0.0562], ["Si", 0.8332, 0.5002, 0.0567], ["Si", 0.0007, 0.8349, 0.0554], ["Si", 0.9993, 0.3343, 0.0559], ["C", 0.1667, 0.5, 0.0699], ["C", 0.3333, 0.8333, 0.0699], ["C", 0.1667, 1.0, 0.0699], ["C", 0.3333, 0.3333, 0.0699], ["C", 0.5, 0.6667, 0.0699], ["C", 0.5, 0.1667, 0.0699], ["C", 0.6667, 0.5, 0.0699], ["C", 0.8333, 0.8333, 0.0699], ["C", 0.6667, 1.0, 0.0699], ["C", 0.8333, 0.3333, 0.0699], ["C", 0.0, 0.6667, 0.0699], ["C", 0.0, 0.1667, 0.0699], ["Si", 0.1667, 0.5, 0.1121], ["Si", 0.3333, 0.8333, 0.1121], ["Si", 0.1667, 1.0, 0.1121], ["Si", 0.3333, 0.3333, 0.1121], ["Si", 0.5, 0.6667, 0.1121], ["Si", 0.5, 0.1667, 0.1121], ["Si", 0.6667, 0.5, 0.1121], ["Si", 0.8333, 0.8333, 0.1121], ["Si", 0.6667, 1.0, 0.1121], ["Si", 0.8333, 0.3333, 0.1121], ["Si", 0.0, 0.6667, 0.1121], ["Si", 0.0, 0.1667, 0.1121], ["C", 0.1667, 0.6667, 0.1261], ["C", 0.3333, 0.0, 0.1261], ["C", 0.1667, 0.1667, 0.1261], ["C", 0.3333, 0.5, 0.1261], ["C", 0.5, 0.8333, 0.1261], ["C", 0.5, 0.3333, 0.1261], ["C", 0.6667, 0.6667, 0.1261], ["C", 0.8333, 0.0, 0.1261], ["C", 0.6667, 0.1667, 0.1261], ["C", 0.8333, 0.5, 0.1261], ["C", 0.0, 0.8333, 0.1261], ["C", 0.0, 0.3333, 0.1261], ["Si", 0.1667, 0.6667, 0.1681], ["Si", 0.3333, 0.0, 0.1681], ["Si", 0.1667, 0.1667, 0.1681], ["Si", 0.3333, 0.5, 0.1681], ["Si", 0.5, 0.8333, 0.1681], ["Si", 0.5, 0.3333, 0.1681], ["Si", 0.6667, 0.6667, 0.1681], ["Si", 0.8333, 0.0, 0.1681], ["Si", 0.6667, 0.1667, 0.1681], ["Si", 0.8333, 0.5, 0.1681], ["Si", 0.0, 0.8333, 0.1681], ["Si", 0.0, 0.3333, 0.1681], ["C", 1.0, 0.5, 0.182], ["C", 0.1667, 0.8333, 0.182], ["C", 0.0, 0.0, 0.182], ["C", 0.1667, 0.3333, 0.182], ["C", 0.3333, 0.6667, 0.182], ["C", 0.3333, 0.1667, 0.182], ["C", 0.5, 0.5, 0.182], ["C", 0.6667, 0.8333, 0.182], ["C", 0.5, 1.0, 0.182], ["C", 0.6667, 0.3333, 0.182], ["C", 0.8333, 0.6667, 0.182], ["C", 0.8333, 0.1667, 0.182], ["Si", 1.0, 0.5, 0.2242], ["Si", 0.1667, 0.8333, 0.2242], ["Si", 0.0, 0.0, 0.2242], ["Si", 0.1667, 0.3333, 0.2242], ["Si", 0.3333, 0.6667, 0.2242], ["Si", 0.3333, 0.1667, 0.2242], ["Si", 0.5, 0.5, 0.2242], ["Si", 0.6667, 0.8333, 0.2242], ["Si", 0.5, 1.0, 0.2242], ["Si", 0.6667, 0.3333, 0.2242], ["Si", 0.8333, 0.6667, 0.2242], ["Si", 0.8333, 0.1667, 0.2242], ["C", 0.1667, 0.6667, 0.2382], ["C", 0.3333, 0.0, 0.2382], ["C", 0.1667, 0.1667, 0.2382], ["C", 0.3333, 0.5, 0.2382], ["C", 0.5, 0.8333, 0.2382], ["C", 0.5, 0.3333, 0.2382], ["C", 0.6667, 0.6667, 0.2382], ["C", 0.8333, 0.0, 0.2382], ["C", 0.6667, 0.1667, 0.2382], ["C", 0.8333, 0.5, 0.2382], ["C", 0.0, 0.8333, 0.2382], ["C", 0.0, 0.3333, 0.2382], ["H", 0.1667, 0.6667, 0.262], ["H", 0.3333, 0.0, 0.262], ["H", 0.1667, 0.1667, 0.262], ["H", 0.3333, 0.5, 0.262], ["H", 0.5, 0.8333, 0.262], ["H", 0.5, 0.3333, 0.262], ["H", 0.6667, 0.6667, 0.262], ["H", 0.8333, 0.0, 0.262], ["H", 0.6667, 0.1667, 0.262], ["H", 0.8333, 0.5, 0.262], ["H", 0.0, 0.8333, 0.262], ["H", 0.0, 0.3333, 0.262], ["Zr", 0.6848, 0.7703, 0.7456], ["Zr", 0.2296, 0.5989, 0.8874], ["O", 0.0282, 0.5146, 0.6489], ["O", 0.6644, 0.8453, 0.8555], ["N", 0.6914, 0.8364, 0.9605], ["N", 0.8723, 0.3505, 0.7577], ["O", 0.8239, 0.8557, 0.9069], ["O", 0.7452, 0.7984, 0.6981], ["O", 0.0104, 0.0342, 0.962], ["O", 0.764, 0.68, 0.8363], ["N", 0.4295, 0.7853, 0.8128], ["Si", 0.3778, 0.1626, 0.8899], ["O", 0.7516, 0.8348, 0.7917], ["Zr", 0.8445, 0.0109, 0.6835], ["N", 0.784, 0.5391, 0.9142], ["N", 0.1558, 0.6119, 0.8447], ["Si", 0.9869, 0.5237, 0.8287], ["O", 0.8027, 0.3677, 0.6969], ["O", 0.983, 0.1527, 0.9083], ["O", 0.0057, 0.7075, 0.7074], ["N", 0.1894, 0.3519, 0.9652], ["O", 0.5863, 0.1346, 0.7722], ["Zr", 0.8727, 0.8518, 0.8625], ["O", 0.4749, 0.6957, 0.7154], ["O", 0.0401, 0.1782, 0.7012], ["O", 0.0371, 0.9465, 0.8298], ["N", 0.3849, 0.4007, 0.7028], ["Si", 0.5587, 0.8383, 0.8835], ["O", 0.1647, 0.4479, 0.77], ["O", 0.3297, 0.6536, 0.9633], ["Si", 0.3326, 0.8445, 0.6591], ["O", 0.4886, 0.0166, 0.9647], ["O", 0.7117, 0.0794, 0.704], ["O", 0.2633, 0.8943, 0.8245], ["O", 0.8112, 0.643, 0.9654], ["O", 0.178, 0.3736, 0.6485], ["O", 0.9584, 0.1775, 0.7743], ["N", 0.2059, 0.5408, 0.7012], ["O", 0.9639, 0.5092, 0.9629], ["Zr", 0.5629, 0.6422, 0.6776], ["Si", 0.2143, 0.0143, 0.8336], ["O", 0.8396, 0.6669, 0.6459], ["N", 0.7894, 0.6563, 0.757], ["Zr", 0.656, 0.1974, 0.6764], ["O", 0.1906, 0.8433, 0.6447], ["Si", 0.9987, 0.3486, 0.7802], ["O", 0.662, 0.5228, 0.6947], ["O", 0.6632, 0.8291, 0.6478], ["O", 0.3213, 0.174, 0.6451], ["O", 0.2466, 0.0505, 0.8684], ["Si", 0.3215, 0.713, 0.7142], ["Zr", 0.5657, 0.7031, 0.8147], ["O", 0.8058, 0.147, 0.6487], ["Zr", 0.6794, 0.6869, 0.9309], ["Zr", 0.1492, 0.2004, 0.9329], ["O", 0.5311, 0.6964, 0.9038], ["Si", 0.527, 0.3731, 0.7093], ["N", 0.3883, 0.7998, 0.873], ["O", 0.8667, 0.4891, 0.8579], ["N", 0.3264, 0.6802, 0.6477], ["O", 0.6108, 0.3696, 0.8037], ["Zr", 0.0672, 0.101, 0.7448], ["O", 0.5202, 0.2711, 0.871], ["O", 0.0523, 0.9207, 0.7612], ["Si", 0.8169, 0.5022, 0.9488], ["O", 0.0571, 0.5873, 0.904], ["Zr", 0.9118, 0.7754, 0.7923], ["O", 0.6439, 0.985, 0.9029], ["Zr", 0.4275, 0.9019, 0.7757], ["O", 0.3851, 0.053, 0.915], ["N", 0.2765, 0.7487, 0.7479], ["O", 0.3247, 0.1495, 0.9641], ["O", 0.3085, 0.1546, 0.8136], ["O", 0.9754, 0.7555, 0.8776], ["Si", 0.3202, 0.5064, 0.9501], ["O", 0.4958, 0.6047, 0.77], ["O", 0.4974, 0.508, 0.6437], ["O", 0.2044, 0.8712, 0.9619], ["O", 0.5651, 0.3676, 0.7444], ["O", 0.0002, 0.0304, 0.6495], ["Zr", 0.7714, 0.4627, 0.7699], ["O", 0.6804, 0.3579, 0.964], ["Zr", 0.8708, 0.5628, 0.6803], ["Zr", 0.3231, 0.4793, 0.7433], ["O", 0.8496, 0.9886, 0.7345], ["O", 0.274, 0.2693, 0.7577], ["O", 0.496, 0.2212, 0.6948], ["O", 0.8228, 0.1652, 0.9639], ["O", 0.3186, 0.2527, 0.9075], ["Zr", 0.4272, 0.2134, 0.7761], ["O", 0.482, 0.9895, 0.6451], ["O", 0.9715, 0.3725, 0.8153], ["O", 0.5993, 0.9077, 0.7578], ["O", 0.4863, 0.5141, 0.8379], ["N", 0.3342, 0.8581, 0.6955], ["Zr", 0.6216, 0.4453, 0.8441], ["O", 0.3217, 0.0143, 0.7606], ["N", 0.9331, 0.5974, 0.8018], ["O", 0.6882, 0.3468, 0.6443], ["Si", 0.9206, 0.5926, 0.8893], ["Zr", 0.2302, 0.2105, 0.6803], ["Zr", 0.1812, 0.8673, 0.7279], ["O", 0.1863, 0.0535, 0.7103], ["Si", 0.351, 0.0189, 0.9497], ["O", 0.2704, 0.4733, 0.9158], ["Zr", 0.7995, 0.0247, 0.9318], ["Si", 0.3092, 0.7761, 0.838], ["O", 0.4823, 0.5217, 0.9615], ["Zr", 0.755, 0.1251, 0.7497], ["Si", 0.1826, 0.5219, 0.6646]]}, "structure_after_r2scan": {"lattice_angstrom": [[9.228, 5.328, 0.0], [-9.228, 5.328, 0.0], [0.0, 0.0, 44.93]], "sites_fractional": [["Si", 0.0037, 0.5006, 0.6103], ["Si", 0.169, 0.8341, 0.6089], ["Si", 0.0006, 0.0029, 0.6125], ["Si", 0.1683, 0.3367, 0.6101], ["Si", 0.3344, 0.6661, 0.6084], ["Si", 0.3331, 0.1668, 0.6093], ["Si", 0.5005, 0.4981, 0.6079], ["Si", 0.6664, 0.8297, 0.6112], ["Si", 0.4984, 0.998, 0.6082], ["Si", 0.6711, 0.3352, 0.6094], ["Si", 0.8337, 0.6655, 0.6104], ["Si", 0.8291, 0.1597, 0.6119], ["C", 0.1665, 0.6658, 0.5951], ["C", 0.3337, 0.0007, 0.595], ["C", 0.1657, 0.1686, 0.5967], ["C", 0.3331, 0.4995, 0.5951], ["C", 0.5018, 0.8326, 0.5958], ["C", 0.5021, 0.3319, 0.5956], ["C", 0.6681, 0.6663, 0.5957], ["C", 0.8329, 0.9974, 0.5971], ["C", 0.6666, 0.1648, 0.5964], ["C", 0.838, 0.5015, 0.596], ["C", 0.0014, 0.8358, 0.5976], ["C", 0.9975, 0.3303, 0.5975], ["Si", 0.166, 0.6661, 0.5536], ["Si", 0.3334, 0.0003, 0.5535], ["Si", 0.1658, 0.167, 0.5543], ["Si", 0.3329, 0.4997, 0.5535], ["Si", 0.5006, 0.833, 0.5538], ["Si", 0.5005, 0.3328, 0.5538], ["Si", 0.6673, 0.6671, 0.554], ["Si", 0.8332, 0.9993, 0.5547], ["Si", 0.6667, 0.166, 0.5541], ["Si", 0.8347, 0.5005, 0.554], ["Si", 0.0001, 0.8342, 0.5547], ["Si", 0.999, 0.3323, 0.5545], ["C", 0.1667, 0.5, 0.54], ["C", 0.3333, 0.8333, 0.54], ["C", 0.1667, 1.0, 0.54], ["C", 0.3333, 0.3333, 0.54], ["C", 0.5, 0.6667, 0.54], ["C", 0.5, 0.1667, 0.54], ["C", 0.6667, 0.5, 0.54], ["C", 0.8333, 0.8333, 0.54], ["C", 0.6667, 1.0, 0.54], ["C", 0.8333, 0.3333, 0.54], ["C", 0.0, 0.6667, 0.54], ["C", 0.0, 0.1667, 0.54], ["Si", 0.1667, 0.5, 0.4979], ["Si", 0.3333, 0.8333, 0.4979], ["Si", 0.1667, 1.0, 0.4979], ["Si", 0.3333, 0.3333, 0.4979], ["Si", 0.5, 0.6667, 0.4979], ["Si", 0.5, 0.1667, 0.4979], ["Si", 0.6667, 0.5, 0.4979], ["Si", 0.8333, 0.8333, 0.4979], ["Si", 0.6667, 1.0, 0.4979], ["Si", 0.8333, 0.3333, 0.4979], ["Si", 0.0, 0.6667, 0.4979], ["Si", 0.0, 0.1667, 0.4979], ["C", 0.1667, 0.6667, 0.4838], ["C", 0.3333, 0.0, 0.4838], ["C", 0.1667, 0.1667, 0.4838], ["C", 0.3333, 0.5, 0.4838], ["C", 0.5, 0.8333, 0.4838], ["C", 0.5, 0.3333, 0.4838], ["C", 0.6667, 0.6667, 0.4838], ["C", 0.8333, 0.0, 0.4838], ["C", 0.6667, 0.1667, 0.4838], ["C", 0.8333, 0.5, 0.4838], ["C", 0.0, 0.8333, 0.4838], ["C", 0.0, 0.3333, 0.4838], ["Si", 0.1667, 0.6667, 0.4418], ["Si", 0.3333, 0.0, 0.4418], ["Si", 0.1667, 0.1667, 0.4418], ["Si", 0.3333, 0.5, 0.4418], ["Si", 0.5, 0.8333, 0.4418], ["Si", 0.5, 0.3333, 0.4418], ["Si", 0.6667, 0.6667, 0.4418], ["Si", 0.8333, 0.0, 0.4418], ["Si", 0.6667, 0.1667, 0.4418], ["Si", 0.8333, 0.5, 0.4418], ["Si", 0.0, 0.8333, 0.4418], ["Si", 0.0, 0.3333, 0.4418], ["C", 1.0, 0.5, 0.4279], ["C", 0.1667, 0.8333, 0.4279], ["C", 0.0, 0.0, 0.4279], ["C", 0.1667, 0.3333, 0.4279], ["C", 0.3333, 0.6667, 0.4279], ["C", 0.3333, 0.1667, 0.4279], ["C", 0.5, 0.5, 0.4279], ["C", 0.6667, 0.8333, 0.4279], ["C", 0.5, 1.0, 0.4279], ["C", 0.6667, 0.3333, 0.4279], ["C", 0.8333, 0.6667, 0.4279], ["C", 0.8333, 0.1667, 0.4279], ["Si", 1.0, 0.5, 0.3858], ["Si", 0.1667, 0.8333, 0.3858], ["Si", 0.0, 0.0, 0.3858], ["Si", 0.1667, 0.3333, 0.3858], ["Si", 0.3333, 0.6667, 0.3858], ["Si", 0.3333, 0.1667, 0.3858], ["Si", 0.5, 0.5, 0.3858], ["Si", 0.6667, 0.8333, 0.3858], ["Si", 0.5, 1.0, 0.3858], ["Si", 0.6667, 0.3333, 0.3858], ["Si", 0.8333, 0.6667, 0.3858], ["Si", 0.8333, 0.1667, 0.3858], ["C", 0.1667, 0.6667, 0.3717], ["C", 0.3333, 0.0, 0.3717], ["C", 0.1667, 0.1667, 0.3717], ["C", 0.3333, 0.5, 0.3717], ["C", 0.5, 0.8333, 0.3717], ["C", 0.5, 0.3333, 0.3717], ["C", 0.6667, 0.6667, 0.3717], ["C", 0.8333, 0.0, 0.3717], ["C", 0.6667, 0.1667, 0.3717], ["C", 0.8333, 0.5, 0.3717], ["C", 0.0, 0.8333, 0.3717], ["C", 0.0, 0.3333, 0.3717], ["H", 0.1667, 0.6667, 0.3479], ["H", 0.3333, 0.0, 0.3479], ["H", 0.1667, 0.1667, 0.3479], ["H", 0.3333, 0.5, 0.3479], ["H", 0.5, 0.8333, 0.3479], ["H", 0.5, 0.3333, 0.3479], ["H", 0.6667, 0.6667, 0.3479], ["H", 0.8333, 0.0, 0.3479], ["H", 0.6667, 0.1667, 0.3479], ["H", 0.8333, 0.5, 0.3479], ["H", 0.0, 0.8333, 0.3479], ["H", 0.0, 0.3333, 0.3479], ["Si", 0.9941, 0.4991, 0.9995], ["Si", 0.1704, 0.8368, 0.9988], ["Si", 0.9996, 0.0046, 0.9982], ["Si", 0.1666, 0.3329, 0.0021], ["Si", 0.3325, 0.666, 0.9998], ["Si", 0.3303, 0.1642, 0.001], ["Si", 0.4973, 0.5021, 0.0001], ["Si", 0.6717, 0.8339, 0.9976], ["Si", 0.5005, 0.0017, 0.0013], ["Si", 0.6663, 0.3334, 0.0008], ["Si", 0.83, 0.6637, 0.0019], ["Si", 0.8306, 0.1651, 0.9994], ["C", 0.165, 0.6669, 0.0123], ["C", 0.3329, 0.0001, 0.0152], ["C", 0.1655, 0.1648, 0.0147], ["C", 0.3338, 0.5023, 0.0153], ["C", 0.5014, 0.8333, 0.0124], ["C", 0.4977, 0.3339, 0.0128], ["C", 0.6647, 0.6658, 0.014], ["C", 0.8336, 0.0005, 0.0137], ["C", 0.6663, 0.1676, 0.0143], ["C", 0.8316, 0.4994, 0.0156], ["C", 0.0003, 0.8347, 0.0117], ["C", 0.9976, 0.3338, 0.0134], ["Si", 0.1662, 0.6666, 0.0554], ["Si", 0.3329, 0.9998, 0.0565], ["Si", 0.166, 0.1656, 0.0562], ["Si", 0.3339, 0.5008, 0.0565], ["Si", 0.5007, 0.8331, 0.0553], ["Si", 0.4994, 0.3336, 0.0558], ["Si", 0.6658, 0.6665, 0.056], ["Si", 0.8334, 0.9999, 0.0555], ["Si", 0.6669, 0.1668, 0.0561], ["Si", 0.8331, 0.4995, 0.0567], ["Si", 0.0004, 0.8341, 0.0552], ["Si", 0.999, 0.3333, 0.0557], ["C", 0.1667, 0.5, 0.0699], ["C", 0.3333, 0.8333, 0.0699], ["C", 0.1667, 1.0, 0.0699], ["C", 0.3333, 0.3333, 0.0699], ["C", 0.5, 0.6667, 0.0699], ["C", 0.5, 0.1667, 0.0699], ["C", 0.6667, 0.5, 0.0699], ["C", 0.8333, 0.8333, 0.0699], ["C", 0.6667, 1.0, 0.0699], ["C", 0.8333, 0.3333, 0.0699], ["C", 0.0, 0.6667, 0.0699], ["C", 0.0, 0.1667, 0.0699], ["Si", 0.1667, 0.5, 0.1121], ["Si", 0.3333, 0.8333, 0.1121], ["Si", 0.1667, 1.0, 0.1121], ["Si", 0.3333, 0.3333, 0.1121], ["Si", 0.5, 0.6667, 0.1121], ["Si", 0.5, 0.1667, 0.1121], ["Si", 0.6667, 0.5, 0.1121], ["Si", 0.8333, 0.8333, 0.1121], ["Si", 0.6667, 1.0, 0.1121], ["Si", 0.8333, 0.3333, 0.1121], ["Si", 0.0, 0.6667, 0.1121], ["Si", 0.0, 0.1667, 0.1121], ["C", 0.1667, 0.6667, 0.1261], ["C", 0.3333, 0.0, 0.1261], ["C", 0.1667, 0.1667, 0.1261], ["C", 0.3333, 0.5, 0.1261], ["C", 0.5, 0.8333, 0.1261], ["C", 0.5, 0.3333, 0.1261], ["C", 0.6667, 0.6667, 0.1261], ["C", 0.8333, 0.0, 0.1261], ["C", 0.6667, 0.1667, 0.1261], ["C", 0.8333, 0.5, 0.1261], ["C", 0.0, 0.8333, 0.1261], ["C", 0.0, 0.3333, 0.1261], ["Si", 0.1667, 0.6667, 0.1681], ["Si", 0.3333, 0.0, 0.1681], ["Si", 0.1667, 0.1667, 0.1681], ["Si", 0.3333, 0.5, 0.1681], ["Si", 0.5, 0.8333, 0.1681], ["Si", 0.5, 0.3333, 0.1681], ["Si", 0.6667, 0.6667, 0.1681], ["Si", 0.8333, 0.0, 0.1681], ["Si", 0.6667, 0.1667, 0.1681], ["Si", 0.8333, 0.5, 0.1681], ["Si", 0.0, 0.8333, 0.1681], ["Si", 0.0, 0.3333, 0.1681], ["C", 1.0, 0.5, 0.182], ["C", 0.1667, 0.8333, 0.182], ["C", 0.0, 0.0, 0.182], ["C", 0.1667, 0.3333, 0.182], ["C", 0.3333, 0.6667, 0.182], ["C", 0.3333, 0.1667, 0.182], ["C", 0.5, 0.5, 0.182], ["C", 0.6667, 0.8333, 0.182], ["C", 0.5, 1.0, 0.182], ["C", 0.6667, 0.3333, 0.182], ["C", 0.8333, 0.6667, 0.182], ["C", 0.8333, 0.1667, 0.182], ["Si", 1.0, 0.5, 0.2242], ["Si", 0.1667, 0.8333, 0.2242], ["Si", 0.0, 0.0, 0.2242], ["Si", 0.1667, 0.3333, 0.2242], ["Si", 0.3333, 0.6667, 0.2242], ["Si", 0.3333, 0.1667, 0.2242], ["Si", 0.5, 0.5, 0.2242], ["Si", 0.6667, 0.8333, 0.2242], ["Si", 0.5, 1.0, 0.2242], ["Si", 0.6667, 0.3333, 0.2242], ["Si", 0.8333, 0.6667, 0.2242], ["Si", 0.8333, 0.1667, 0.2242], ["C", 0.1667, 0.6667, 0.2382], ["C", 0.3333, 0.0, 0.2382], ["C", 0.1667, 0.1667, 0.2382], ["C", 0.3333, 0.5, 0.2382], ["C", 0.5, 0.8333, 0.2382], ["C", 0.5, 0.3333, 0.2382], ["C", 0.6667, 0.6667, 0.2382], ["C", 0.8333, 0.0, 0.2382], ["C", 0.6667, 0.1667, 0.2382], ["C", 0.8333, 0.5, 0.2382], ["C", 0.0, 0.8333, 0.2382], ["C", 0.0, 0.3333, 0.2382], ["H", 0.1667, 0.6667, 0.262], ["H", 0.3333, 0.0, 0.262], ["H", 0.1667, 0.1667, 0.262], ["H", 0.3333, 0.5, 0.262], ["H", 0.5, 0.8333, 0.262], ["H", 0.5, 0.3333, 0.262], ["H", 0.6667, 0.6667, 0.262], ["H", 0.8333, 0.0, 0.262], ["H", 0.6667, 0.1667, 0.262], ["H", 0.8333, 0.5, 0.262], ["H", 0.0, 0.8333, 0.262], ["H", 0.0, 0.3333, 0.262], ["Zr", 0.686, 0.742, 0.7455], ["Zr", 0.2329, 0.579, 0.8875], ["O", 0.0274, 0.5057, 0.6487], ["O", 0.6623, 0.8172, 0.8549], ["N", 0.6934, 0.8272, 0.9602], ["N", 0.8725, 0.3165, 0.7583], ["O", 0.8251, 0.8417, 0.9062], ["O", 0.749, 0.7782, 0.6975], ["O", 0.0096, 0.0284, 0.9617], ["O", 0.7641, 0.6517, 0.8362], ["N", 0.426, 0.7486, 0.8121], ["Si", 0.3726, 0.1334, 0.8884], ["O", 0.753, 0.8029, 0.7913], ["Zr", 0.843, 0.9909, 0.6833], ["N", 0.7858, 0.5233, 0.9142], ["N", 0.1537, 0.583, 0.845], ["Si", 0.9845, 0.4915, 0.8291], ["O", 0.8038, 0.3544, 0.6981], ["O", 0.9838, 0.1467, 0.9088], ["O", 0.0067, 0.688, 0.7061], ["N", 0.1909, 0.3434, 0.9653], ["O", 0.5838, 0.1028, 0.7719], ["Zr", 0.872, 0.8267, 0.8614], ["O", 0.4764, 0.6727, 0.7157], ["O", 0.0364, 0.1541, 0.702], ["O", 0.0384, 0.9169, 0.8289], ["N", 0.3783, 0.3716, 0.7035], ["Si", 0.5592, 0.818, 0.8826], ["O", 0.1635, 0.4188, 0.7711], ["O", 0.3281, 0.6435, 0.9629], ["Si", 0.3341, 0.833, 0.6595], ["O", 0.4884, 0.0108, 0.965], ["O", 0.7134, 0.0605, 0.7041], ["O", 0.26, 0.8596, 0.8215], ["O", 0.8112, 0.6337, 0.9652], ["O", 0.175, 0.3627, 0.6477], ["O", 0.9583, 0.1455, 0.7756], ["N", 0.2086, 0.5209, 0.7003], ["O", 0.964, 0.501, 0.9632], ["Zr", 0.5657, 0.6271, 0.6775], ["Si", 0.2147, 0.9811, 0.8323], ["O", 0.8322, 0.6564, 0.6464], ["N", 0.791, 0.6262, 0.7569], ["Zr", 0.6636, 0.1843, 0.6764], ["O", 0.1941, 0.8364, 0.6451], ["Si", 0.9978, 0.316, 0.7812], ["O", 0.6562, 0.5026, 0.6951], ["O", 0.664, 0.82, 0.6481], ["O", 0.3219, 0.164, 0.645], ["O", 0.2522, 0.0086, 0.8671], ["Si", 0.3238, 0.6907, 0.7139], ["Zr", 0.5649, 0.6708, 0.8143], ["O", 0.8085, 0.1384, 0.6485], ["Zr", 0.6836, 0.6775, 0.9309], ["Zr", 0.1518, 0.1933, 0.9323], ["O", 0.5288, 0.6783, 0.9041], ["Si", 0.5233, 0.3485, 0.709], ["N", 0.3883, 0.7776, 0.8717], ["O", 0.8654, 0.4617, 0.8584], ["N", 0.3244, 0.6696, 0.6472], ["O", 0.6103, 0.3373, 0.8028], ["Zr", 0.0661, 0.0731, 0.7452], ["O", 0.5193, 0.2439, 0.8709], ["O", 0.0513, 0.8922, 0.761], ["Si", 0.8167, 0.4912, 0.949], ["O", 0.0572, 0.563, 0.904], ["Zr", 0.9118, 0.7425, 0.792], ["O", 0.6454, 0.9663, 0.9016], ["Zr", 0.4251, 0.8731, 0.776], ["O", 0.3824, 0.0343, 0.9154], ["N", 0.2758, 0.7217, 0.7477], ["O", 0.3248, 0.1425, 0.9637], ["O", 0.3104, 0.1251, 0.8136], ["O", 0.9741, 0.7316, 0.8772], ["Si", 0.322, 0.4966, 0.9503], ["O", 0.4966, 0.5737, 0.7696], ["O", 0.4931, 0.4964, 0.6436], ["O", 0.2033, 0.8629, 0.9622], ["O", 0.564, 0.3386, 0.7438], ["O", 0.0015, 0.02, 0.6493], ["Zr", 0.7709, 0.4299, 0.769], ["O", 0.6793, 0.3499, 0.9644], ["Zr", 0.8658, 0.5455, 0.6797], ["Zr", 0.3209, 0.4521, 0.7438], ["O", 0.8477, 0.9609, 0.7347], ["O", 0.2719, 0.241, 0.7583], ["O", 0.4985, 0.2007, 0.6936], ["O", 0.8185, 0.1546, 0.9635], ["O", 0.3009, 0.2189, 0.9033], ["Zr", 0.4252, 0.1855, 0.7757], ["O", 0.4825, 0.9798, 0.6456], ["O", 0.9696, 0.3396, 0.8164], ["O", 0.5981, 0.8755, 0.7589], ["O", 0.4882, 0.4826, 0.8372], ["N", 0.3382, 0.8385, 0.696], ["Zr", 0.6244, 0.4142, 0.8432], ["O", 0.3209, 0.9863, 0.7604], ["N", 0.928, 0.5609, 0.8018], ["O", 0.6939, 0.3405, 0.6451], ["Si", 0.9213, 0.5697, 0.8892], ["Zr", 0.2232, 0.186, 0.6803], ["Zr", 0.1809, 0.843, 0.7278], ["O", 0.1858, 0.0297, 0.7101], ["Si", 0.3495, 0.0093, 0.95], ["O", 0.2748, 0.4523, 0.916], ["Zr", 0.801, 0.0158, 0.9314], ["Si", 0.3071, 0.7447, 0.8369], ["O", 0.4836, 0.5143, 0.9618], ["Zr", 0.7535, 0.0932, 0.7504], ["Si", 0.1816, 0.5096, 0.664]]}, "definitions": "The barrier for holes is the channel's valence edge less the insulator's, and that for electrons is the insulator's conduction edge less the channel's. By our own rule, the glass's valence edge passes over one filled level for every 20 anions, which in oxides usually puts it 0.2 to 0.7 eV under the highest, and with nitrogen can put it further. Its conduction edge passes over up to as many empty levels that are spread over fewer than ten atoms.", "run_times": ["r²SCAN and HSE06 on the channel's crystal (8 atoms): 8 s on 16 vCPUs (Intel Xeon).", "melt, quench and vibrations of the glass with PET-MAD, 6 runs (107 atoms): 1,816 to 1,917 s each on 4 vCPUs (AMD EPYC).", "r²SCAN relaxation of the glass in the DFT code, 6 runs (107 atoms): 194 to 818 s each on 16 vCPUs (Intel Xeon).", "levels of the glass in the DFT code, once with HSE06 and twice with dielectric-dependent PBE0, 6 runs (107 atoms): 293 to 1,226 s each on 16 vCPUs (Intel Xeon).", "melt and quench of the insulator on the channel with PET-MAD, 10 runs (278 atoms): 1,260 to 1,897 s each on 16 vCPUs (AMD EPYC).", "r²SCAN relaxation of the stack in the DFT code, 10 runs (374 atoms): 201 to 649 s each on 16 vCPUs (Intel Xeon)."]}